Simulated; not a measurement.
{"formula": "CuCr4VSe8", "space_group": "F-43m", "property": "Bader charges", "method": {"name": "r²SCAN, with Bader's analysis of the density", "program": "our DFT code", "known_error": "In our tests on over 100 crystals, our DFT code's and VASP's mean charges of an element differed by 0.01 e in the median, and by about 0.3 e at most, in perchlorates, where our DFT code's match a calculation with all the electrons."}, "notes": ["Sites are numbered by element in the order of the structure's list, and are given only where an element's atoms differ by 0.05 e or more.", "A Bader charge is not an oxidation state: in a salt it's usually smaller, and in an alloy it also counts how the atoms share the space.", "Our own script averages the atoms' charges, and gives any maximum of the density on a bond between two like atoms of a non-metal or metalloid to those atoms.", "The remaining notes are on the crystal's structure and ground state.", "r²SCAN can choose the wrong magnetic order, or give one to a crystal that really has none."], "caution": "The crystal's structure or ground state is in some doubt; see the notes after the results.", "values": {"mean_charges_e": {"Cu": 0.48, "Cr": 1.26, "V": 1.38, "Se": -0.86}, "charges_of_unlike_sites_e": {"Se1": -0.92, "Se2": -0.8}, "mean_basin_volumes_Å3": {"Cu": 15.6, "Cr": 10.8, "V": 13.1, "Se": 27.3}}, "structure": {"cell": {"a": 10.51}, "sites": [["Cu", "4a", 0, 0, 0], ["Cr", "16e", 0.6281, 0.6281, 0.6281], ["V", "4c", 0.25, 0.25, 0.25], ["Se", "16e", 0.3837, 0.3837, 0.3837], ["Se", "16e", 0.8671, 0.8671, 0.8671]], "relaxed_in": "r²SCAN", "starting_structure": "a calculated one from the Open Quantum Materials Database"}, "ground_state": {"method": "r²SCAN", "program": "our DFT code", "energy_above_hull_meV_per_atom": 19, "magnetic_order": "ferromagnetic"}, "notes_on_the_results": {"notes": ["The remaining notes are on the crystal's structure and ground state.", "Without a U, the gap in r²SCAN of a compound with moments on an open d shell can be several times too narrow."]}, "run_times": {"this_property": ["Our DFT code, r²SCAN single point with Bader charges (14 atoms, 5×5×5 k-mesh, spin-polarised): 1.8 min on 4 vCPUs (AMD EPYC)."]}}